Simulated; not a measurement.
{"molecule": "La(NH2)(NEtMe)2", "what": "The cross section and rate for the ionisation of amidobis(ethylmethylamido)lanthanum by electrons, with its polarisability, in the gas", "formula": "C6H18LaN3", "ligands": {"NH2": "amido", "NEtMe": "ethylmethylamido"}, "about": "Each species is calculated as one molecule in vacuum, in its lowest form found. Molecules are chosen to fill series, and some have never been made.", "series": ["The ions of M(NH2)(NEtMe)2, in the gas", "The ions of La(NEtMe)2X, in the gas", "The ions of La(NH2)X2, in the gas"], "method": {"structure": "The lowest form found of the neutral, a singlet, from starts that the learned potential OrbMol-v2 proposed. It was relaxed in ωB97X-D3(BJ), in PySCF.", "cross_section": "The binary-encounter-Bethe (BEB) model of Kim and Rudd (Phys. Rev. A 50, 3954), a formula with no fitted constant, on the binding and kinetic energies of Hartree–Fock orbitals from PySCF 2.15.1. Those are in def2-TZVP. The level with the largest share (70%) of the orbital that ωB97X-D3(BJ)'s ion lacks is moved to ωB97M-V's vertical ionisation energy, as is any that lies above that, and the others keep Hartree–Fock's energies, which are often too deep. The rates depend strongly on those levels, so they're rougher than the peak. It's the total over all the ions that a collision gives, but leaves out excitation followed by autoionisation. Orbitals of like energies are listed together. Atoms beyond Ne have that basis uncontracted, and SBKJC core potentials, after Huo and Kim (Chem. Phys. Lett. 319, 576). Ionisation from those cores is left out.", "on_G₀W₀'s_levels": "The same sum, on ωB97X-D3(BJ)'s orbitals in that basis, with their binding energies from PySCF's G₀W₀ (density-fitted, by analytic continuation), and with no level moved. Each estimates a band of the photoelectron spectrum, without spin–orbit coupling, though beyond about 20 eV a real band often breaks up into satellites. Levels that DFT puts deeper than 40 eV only keep DFT's energies, and are marked so. A level's make-up is Löwdin's, in the free atoms' orbitals.", "dipole_and_polarisability": "ωB97M-V without its VV10 term, in PySCF, with all electrons in x2c-TZVPPall and diffuse functions. The polarisability is the electronic part alone, from the dipole in small static fields."}, "checks_against_measurements": ["On 1 measured peak cross section of a transition metal's compound, BEB on Hartree–Fock's levels is off by 0.30 Å² (2.0%), but that is too few to judge. BEB on G₀W₀'s levels is off by 9.7%.", "The rates, and the cross sections away from the peak, aren't checked.", "On 23 measured first photoelectron bands of transition metals' compounds (mostly closed shells), G₀W₀ is off by a mean of 0.25 eV (2.6%) and at most 0.7 eV, which passes the limit of 5% that was set beforehand. Their deeper levels aren't checked.", "On 16 measured polarisabilities (of hydrides, halides, three metallocenes and OsO4), ωB97M-V is off by a mean of 0.31 Å³ (3.6%), which passes the limit of 6% that was set beforehand, as do its trends. It had no case like this one, so this counts as unchecked."], "vertical_ionisation_energy_eV": {"ωB97M-V": 7.17, "PBE0-D3(BJ)": 6.7, "r²SCAN-D4": 6.42, "B2GP-PLYP-D3(BJ)": 7.15}, "Hartree–Fock_orbitals_[binding_eV,kinetic_eV,electrons]": [[8.2, 38.9, 2, "moved to the ionisation energy"], [8.6, 37.0, 2], [9.4, 35.8, 2], [10.7, 43.2, 2], [11.1, 42.7, 2], [12.3, 41.1, 2], [12.8, 38.3, 2], [13.1, 38.1, 2], [13.2, 28.4, 4], [14.1, 31.1, 4], [15.1, 26.2, 4], [15.4, 31.3, 2], [15.9, 32.7, 2], [16.0, 27.7, 2], [16.5, 30.3, 4], [16.9, 24.1, 4], [21.0, 37.3, 4], [23.6, 37.4, 4], [26.0, 32.4, 2], [26.9, 24.2, 2], [26.9, 27.4, 2], [27.2, 36.2, 4], [29.3, 40.9, 2], [31.6, 43.5, 4], [47.6, 17.0, 2], [305.5, 436.0, 12], [421.3, 601.9, 6]], "BEB_cross_section_Å²": {"8 eV": 0.211, "10 eV": 1.07, "12 eV": 2.36, "15 eV": 5.09, "20 eV": 11.1, "30 eV": 20.0, "50 eV": 27.6, "70 eV": 29.3, "100 eV": 28.5, "200 eV": 22.6, "500 eV": 13.2, "1000 eV": 8.0}, "its_peak": {"eV": 74, "Å²": 29.3}, "BEB_rate_coefficient_for_Maxwellian_electrons_m³_per_s": {"kT = 2 eV": {"value": 1.4e-15, "with_the_methods'_highest_and_lowest_ionisation_energies": [1.4e-15, 1.9e-15]}, "kT = 3 eV": {"value": 8.2e-15, "with_the_methods'_highest_and_lowest_ionisation_energies": [8.2e-15, 9.8e-15]}, "kT = 5 eV": {"value": 4.4e-14, "with_the_methods'_highest_and_lowest_ionisation_energies": [4.4e-14, 4.8e-14]}, "kT = 10 eV": {"value": 2.1e-13, "with_the_methods'_highest_and_lowest_ionisation_energies": [2.1e-13, 2.2e-13]}}, "on_G₀W₀'s_levels": {"G₀W₀_levels_[binding_eV,kinetic_eV,electrons,make-up]": [[7.3, 39.8, 2, "75% N 2p"], [7.7, 37.4, 2, "65% N 2p"], [8.4, 36.5, 2, "85% N 2p"], [9.6, 44.6, 2, "48% N 2p"], [9.9, 44.1, 2, "52% N 2p"], [10.9, 42.1, 2, "66% N 2p"], [11.9, 39.1, 2, "63% C 2p, 20% H 1s"], [12.2, 38.8, 2, "63% C 2p"], [12.4, 29.2, 4, "52% C 2p, 45% H 1s"], [13.2, 31.9, 4, "52% C 2p, 36% H 1s"], [14.1, 26.7, 4, "56% C 2p, 34% H 1s"], [14.3, 32.2, 2, "44% C 2p, 26% H 1s"], [14.7, 33.0, 2, "43% N 2p, 26% C 2p"], [14.8, 28.0, 2, "56% C 2p, 26% H 1s"], [15.2, 31.1, 4, "53% C 2p, 21% H 1s"], [15.6, 24.4, 4, "60% C 2p, 26% H 1s"], [18.7, 38.3, 4, "31% C 2p, 30% H 1s"], [21.0, 38.6, 4, "40% C 2s, 34% H 1s"], [23.2, 38.6, 2, "29% La 5p, 21% H 1s"], [23.7, 39.1, 4, "42% C 2s, 26% H 1s"], [24.2, 28.6, 2, "72% La 5p"], [24.6, 24.2, 2, "99% La 5p"], [25.3, 34.3, 2, "46% La 5p, 27% N 2s"], [26.8, 42.0, 4, "36% N 2s, 26% C 2s"], [42.8, 17.2, 2, "96% La 5s", "DFT's"], [279.6, 435.5, 12, "99% C 1s", "DFT's"], [390.3, 601.4, 6, "100% N 1s", "DFT's"]], "BEB_cross_section_Å²": {"8 eV": 0.249, "10 eV": 1.57, "12 eV": 3.36, "15 eV": 7.04, "20 eV": 14.3, "30 eV": 24.3, "50 eV": 32.3, "70 eV": 33.7, "100 eV": 32.5, "200 eV": 25.4, "500 eV": 14.7, "1000 eV": 8.88}, "its_peak": {"eV": 70, "Å²": 33.7}, "BEB_rate_coefficient_for_Maxwellian_electrons_m³_per_s": {"kT = 2 eV": 1.9e-15, "kT = 3 eV": 1.1e-14, "kT = 5 eV": 5.7e-14, "kT = 10 eV": 2.6e-13}, "agreement": "Its first level, at 7.28 eV, is 2% above ωB97M-V's vertical ionisation energy. Its peak is 15% above that on Hartree–Fock's levels, and its rate at kT = 3 eV is 36% above theirs."}, "in_ωB97M-V": {"dipole_moment_D": 0.36, "mean_polarisability_Å³": 23.3}, "atoms_in_ωB97X-D3(BJ)_Å": "La 0.000 0.000 0.000; N -2.077 0.202 -1.013; H -2.264 0.362 -1.997; H -2.985 0.149 -0.564; C -2.272 -0.323 2.408; C -0.959 -0.479 3.170; N 0.176 -0.366 2.282; C 1.427 -0.510 2.992; H -2.383 -1.103 1.634; H -3.143 -0.405 3.077; H -2.336 0.662 1.913; H -0.918 0.288 3.974; H -0.963 -1.459 3.696; H 2.282 -0.422 2.298; H 1.568 0.265 3.775; H 1.524 -1.495 3.497; C 0.562 0.501 -3.241; C 1.974 0.386 -2.675; N 1.947 0.161 -1.247; C 3.279 0.049 -0.697; H 0.572 0.672 -4.328; H -0.019 -0.422 -3.064; H 0.013 1.344 -2.785; H 2.538 1.312 -2.926; H 2.506 -0.436 -3.202; H 3.854 -0.795 -1.133; H 3.888 0.965 -0.856; H 3.238 -0.122 0.394", "run_times": ["ωB97X-D3(BJ) relaxations of a neutral species, with its vibrations, and its single points in four functionals and with spin–orbit coupling, and its ions at that structure, its Hartree–Fock orbitals and its dipole in small fields, in PySCF (28 atoms): 1,923 s on 16 vCPUs (Intel Xeon).", "ωB97X-D3(BJ) single points of a neutral and its cation, with the neutral's Hartree–Fock orbitals and G0W0 levels, in PySCF (28 atoms): 208 s on 16 vCPUs (AMD EPYC)."]}